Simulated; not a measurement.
{"formula": "SrMn2As2", "space_group": "P-3m1", "property": "sound speeds, the Debye temperature, and rough estimates of the thermal conductivity", "method": {"name": "Christoffel's equation for sound, starting from the crystal as relaxed in RPBE", "program": "dft", "run_in": "RPBE", "by_quantity": ["Debye temperature, longitudinal speed of sound, transverse speed of sound: RPBE, from the elastic constants"], "in_general": "The elastic constants, from strained cells in the ground state's own method, give the speeds and the Debye temperature. Cahill's model gives the conductivity of a glass, and Slack's formula a rough one for the crystal, with no scattering calculated and the anharmonicity guessed from Poisson's ratio. In our test on 51 measured crystals, with r²SCAN's elastic constants, Slack's was typically off by a factor of 2.6, either way. The ground state's own program gives the stresses. Our own scripts fit the elastic constants to them, and apply the published formulas."}, "structure": {"cell": {"a": 4.307, "c": 7.359}, "sites": [["Sr", "1a", 0, 0, 0], ["Mn", "2d", "1/3", "2/3", 0.3876], ["As", "2d", "1/3", "2/3", 0.7253]], "relaxed_in": "RPBE", "starting_structure": "a calculated one from the Materials Project"}, "values": {"longitudinal_sound_speed_of_a_polycrystal_in_km/s": 4.3, "shear_sound_speed_of_a_polycrystal_in_km/s": 2.58, "Debye_mean_of_the_sound_speeds_in_km/s": 2.84, "highest_sound_speed_in_any_direction_in_km/s": 4.55, "lowest_sound_speed_in_any_direction_in_km/s": 2.24, "acoustic_impedance_of_a_polycrystal_in_MRayl": 21.0, "Debye_temperature_from_the_elastic_constants_in_K": 295, "least_lattice_thermal_conductivity_at_300_K_by_Cahill's_model_in_W/(m_K)": 0.6, "lattice_thermal_conductivity_at_300_K_by_Slack's_formula_in_W/(m_K)": null}, "notes_on_the_results": {"notes": ["Sound, from the elastic constants by the DFT code's RPBE: in a polycrystal 4.30 km/s lengthwise and 2.58 in shear, from a bulk modulus of 46.8 GPa, a shear modulus of 32.5 GPa and a density of 4.88 g/cm³. Its acoustic impedance is 21.0 MRayl.", "The three waves' speeds in km/s are 4.27, 2.90 and 2.24 along a; 4.47, 2.64 and 2.64 along c. Over all directions they range from 2.24 to 4.55.", "Debye temperature: 295 K, from a mean speed of 2.84 km/s, which is over the single crystal's directions and weights the slowest waves most.", "Cahill's model gives 0.60 W/(m K) at 300 K for the conductivity that its lattice would have as a glass, which is roughly the least that it could have.", "In RPBE it is a metal, whose electrons carry and scatter heat, so Slack's estimate is left out."]}, "run_times": {"this_calculation": ["RPBE relaxation in a fixed cell for the elastic constants, 5 runs (5 atoms, 2,304 k-points, spin-polarised): from 71 s (2 steps) to 6.1 min (4 steps) on 16 vCPUs, summing to 18 min."]}}